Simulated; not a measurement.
{"step": "CHCHCCHCH* → CHCHC* + C2H2*", "face": "δ-Ni₂Si(100)", "about": "Part of a network of reactions for the thermal atomic layer deposition of Ni2Si on itself. The slab was cut from the crystal at rev-vdW-DF2's lattice (a = 5.016, b = 3.715, c = 7.040 Å), and is 6.9 Å thick, with its lowest 44% of atoms held and Ni outermost. In rev-vdW-DF2 it had the lowest surface energy, by only 1 to 3%, of 57 endings of 9 low-index faces that aren't polar, each in its smallest cell, at chemical potentials midway between those of the film's equilibria with its two neighbouring solids. In rev-vdW-DF2's tests of this slab with Cl, CO and an adatom, a finer k-mesh than the energies' moved an energy of adsorption by up to 0.007 eV (0.5%), a wider cell (where the site was the same) by 0.009 eV (0.7%), and more held layers by 0.07 eV (5.0%), where the percentages are of those energies' mean size. The film is taken to be this form of the crystal, though it may grow in another, or be amorphous.", "method": "Plane-wave PAW DFT in our DFT code. rev-vdW-DF2 made the structures and vibrations, from starts that learned potentials proposed, and r²SCAN+rVV10, optB88-vdW and RPBE are single points on those structures. optB88-vdW is close kin to rev-vdW-DF2, so their agreement shows little, and RPBE has no dispersion, so it binds large fragments too weakly. A star marks what is adsorbed. Each fragment is alone in its cell on a clean face, where a film that grows is crowded and rough. Energies are electronic, with no zero-point energy unless they say so. The slab is Ni48Si24, with its lowest 32 atoms held, in a cell of 1.05 nm² by 22.5 Å, with a dipole correction. Its k-mesh is 2×2 shifted for structures and 3×3 for energies, which are extrapolated from a Gaussian smearing of 0.2 eV. Each energy had a search for lower electronic states. rev-vdW-DF2's also tested for a magnet, and the other methods have spin only where it found one. Wavenumbers are with the slab held still, so by the reduced mass the stretch of a bond to one of its atoms is too low, by up to about half where that atom is much the lighter. Reactants and products are each at their lowest found, and apart, from runs that aren't among those timed here. Atoms count as bonded within 1.22 times the sum of their covalent radii plus 0.1 Å, and hollows of different stacking aren't told apart.", "search": "The learned potential PET-MAD began 18 scans and 40 guesses with the bonds half made, and refined the lowest, which it also tried at 24 other places. Another learned potential climbed from 32 copies of the lowest tops. DFT tried 1 of the lowest paths, and a lower one may exist. Moves between sites and conformers are taken to be faster than the step. One calculator jumped between all these structures, which is the likely cause of any warning on its trajectory's energy.", "known_errors": ["Against 15 barriers of small molecules on Ru, Rh, Ir and NiAl, derived from measurements (three are those of functionals that match molecular beams, one of them RPBE), the mean absolute error was 0.41 eV (46% of the mean size) in rev-vdW-DF2, 0.50 (55%) in r²SCAN+rVV10, 0.35 (39%) in optB88-vdW and 0.16 (18%) in RPBE. On average rev-vdW-DF2 put the 7 from the gas 0.56 eV (77%) too low, the 5 splittings on the surface 0.29 eV (31%) too low and the 3 recombinations 0.28 eV (22%) too high. In rev-vdW-DF2, 29 differences between them of over 0.2 eV (0.87 on average) were 58% off, and 86% had the right sign. So rev-vdW-DF2 missed our pass mark (0.2 eV and 25%, with differences under 50% off and 85% right in sign). RPBE met it. Trends between faces are barely tested. No measured case had a halogen, a precursor or a large ligand, or was on Mo or a silicide.", "A random 162 steps were searched again on PET-MAD alone, about three times as hard and from another seed. In rev-vdW-DF2 its top was over 0.1 eV lower (about 14% of a typical barrier) in 24, and that much higher in 11. Only 10 of the lower ones were converged saddles that lead to the products, and those were at most 0.5 eV lower.", "As a test of the program alone, VASP made r²SCAN+rVV10 single points on the same structures for 1099 steps of smaller fragments without spin. Its barriers differed from our DFT code's by a mean 0.004 eV (0.6% of their mean size), and by at most 0.03."], "outcome": "The top is a saddle that was converged on DFT's forces, with a negative curvature along its mode. DFT relaxations from its two sides gave the structures before and after it. Those could stop at 0.05 eV/Å, so either may be a shelf and no true minimum.", "top_above_the_reactants_eV": {"rev-vdW-DF2": 1.37, "r²SCAN+rVV10": 1.32, "optB88-vdW": 1.46, "RPBE": 1.55, "range": "0.23 eV, 16% of their mean size (0.14 eV without RPBE)"}, "reaction_energy_eV": {"rev-vdW-DF2": 0.44, "r²SCAN+rVV10": 0.32, "optB88-vdW": 0.47, "RPBE": 0.52, "range": "0.20 eV, 46% of their mean size (0.15 eV without RPBE)", "signs": "agree"}, "rates": {"about": "By transition-state theory, at kT/h over the highest in free energy of the top and the two sides, with no tunnelling, diffusion or count of equivalent paths. Where two fragments meet, a constant is per site, and is to be multiplied by both coverages. The adsorbate's atoms vibrate harmonically on a rigid slab, with imaginary modes and those under 50 cm⁻¹ raised to that, which understates the entropy of what is loosely bound.", "°C": [200, 300, 400], "forward": {"rev-vdW-DF2_zero_point_change_to_the_top_eV": -0.08, "rev-vdW-DF2_prefactor_over_the_top_at_300_°C_per_s": "4.4e+12", "log10_rate_constant_per_s": {"rev-vdW-DF2": [-1.2, 1.3, 3.0], "r²SCAN+rVV10": [-0.7, 1.7, 3.4], "optB88-vdW": [-2.1, 0.5, 2.3], "RPBE": [-3.1, -0.3, 1.7], "range": [2.4, 2.0, 1.7], "range_without_RPBE": [1.4, 1.2, 1.1]}}, "backward": {"rev-vdW-DF2_zero_point_change_to_the_top_eV": -0.02, "rev-vdW-DF2_prefactor_over_the_top_at_300_°C_per_s": "6.5e+12", "log10_rate_constant_per_s": {"rev-vdW-DF2": [3.1, 4.8, 6.0], "r²SCAN+rVV10": [2.4, 4.2, 5.5], "optB88-vdW": [2.5, 4.3, 5.6], "RPBE": [2.1, 4.0, 5.3], "range": [1.0, 0.8, 0.7], "range_without_RPBE": [0.7, 0.6, 0.5]}}}, "in_rev-vdW-DF2": {"apart": {"CHCHCCHCH*": "C to 2 Ni (×2); C to 1 Ni (×2); C to 1 Ni and 1 Si", "C2H2*": "C to 2 Ni and 1 Si (×2)", "CHCHC*": "C to 3 Ni and 1 Si; C to 1 Ni; C to 1 Ni and 1 Si"}, "along_the_path": {"before": {"eV_against_the_top_on_the_structures_mesh": -1.4, "parting_C3–C5_Å": 1.44, "bonded": "C to 2 Ni (×2); C to 1 Ni (×2); C to 1 Ni and 1 Si"}, "top": {"eV_against_the_top_on_the_structures_mesh": 0.0, "parting_C3–C5_Å": 2.02, "bonded": "C to 2 Ni and 1 Si (×2); C to 3 Ni and 1 Si; C to 1 Ni; C to 1 Ni and 1 Si"}, "after": {"eV_against_the_top_on_the_structures_mesh": -0.25, "parting_C3–C5_Å": 2.63, "bonded": "C to 2 Ni and 1 Si (×2); C to 3 Ni; C to 1 Ni; C to 1 Ni and 1 Si"}}, "at_the_top": {"bonds_to_the_slab_Å": {"C1–Si(s)": [1.97], "C1–Ni(s)": [2.02, 2.04], "C3–Ni(s)": [2.02, 2.05], "C3–Si(s)": [2.22], "C5–Ni(s)": [1.9, 1.96, 2.02], "C5–Si(s)": [2.19], "C6–Ni(s)": [2.04], "C8–Si(s)": [1.89], "C8–Ni(s)": [2.07]}, "own_bonds_Å": {"C1–H2": 1.1, "C1–C3": 1.44, "C3–H4": 1.09, "C5–C6": 1.43, "C6–H7": 1.1, "C6–C8": 1.42, "C8–H9": 1.1}, "bader_charge_e": -2.34, "bader_charges_e": {"C1": -0.76, "H2": 0.07, "C3": -0.42, "H4": 0.07, "C5": -0.58, "C6": -0.07, "H7": 0.05, "C8": -0.75, "H9": 0.05}, "work_function_eV": {"clean": 4.95, "with_it": 4.24}, "d_band_centre_of_the_bonded_atoms_when_clean_eV": -1.55, "largest_move_of_a_slab_atom_Å": 0.4, "wavenumbers_cm-1": "156i 227 257 337 361 373 412 415 445 509 580 681 779 780 880 884 995 1031 1075 1121 1142 1246 1316 3007 3016 3031 3040", "structure_Å": "C1 0.00 0.00 1.05; H2 0.56 -0.14 1.98; C3 -1.07 0.95 1.02; H4 -1.30 1.55 1.91; C5 -2.99 0.48 0.57; C6 -3.95 0.76 1.59; H7 -3.64 1.01 2.61; C8 -5.31 0.80 1.18; H9 -6.06 1.16 1.89; Si(s) 0.68 -0.97 -0.52; Ni(s) 0.26 1.33 -0.45; Ni(s) -1.67 -0.85 0.26; Si(s) -1.92 1.71 -0.89; Ni(s) -3.45 -0.09 -1.24; Ni(s) -4.14 2.06 0.02; Si(s) -5.78 0.26 -0.56"}}, "run_times": ["a search for a fragment's poses with the learned potential PET-MAD (81 atoms): 916 s on 16 vCPUs (AMD EPYC).", "a search for a step's saddles with the learned potential PET-MAD (81 atoms): 503 s on 16 vCPUs (AMD EPYC).", "rev-vdW-DF2 search for a saddle and its ends in our DFT code, with the learned potential PET-MAD choosing the steps (81 atoms): 330 s on 16 vCPUs (AMD EPYC).", "rev-vdW-DF2 relaxation of a slab in our DFT code (72 atoms): 23 s on 16 vCPUs (AMD EPYC).", "rev-vdW-DF2 single point on a slab in our DFT code, with a search for lower electronic states, 3 runs (72 to 81 atoms): 21 to 394 s each on 16 vCPUs (AMD EPYC).", "r²SCAN+rVV10 single point on a slab in our DFT code, with a search for lower electronic states, 2 runs (72 to 81 atoms): 89 to 420 s each on 16 vCPUs (AMD EPYC, Intel Xeon).", "optB88-vdW single point on a slab in our DFT code, with a search for lower electronic states, 2 runs (72 to 81 atoms): 32 to 38 s each on 16 vCPUs (AMD EPYC).", "RPBE single point on a slab in our DFT code, with a search for lower electronic states, 2 runs (72 to 81 atoms): 26 to 34 s each on 16 vCPUs (AMD EPYC).", "searches for saddles and their ends with a learned potential, and not DFT (81 atoms): 22 s on one shared H100.", "rev-vdW-DF2 force constants of an adsorbate by finite differences in our DFT code, 2 runs (81 atoms): 297 to 365 s each on 16 vCPUs (AMD EPYC)."]}